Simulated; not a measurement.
{"formula": "Be2MnF6", "space_group": "C2/c", "property": "relaxed structure and formation energy", "method": {"name": "r²SCAN+U (U = 1.7 eV on Mn)", "program": "dft", "known_error": "On oxides and halides with a U in our tests, it missed measured formation enthalpies by 0.03 eV per atom and volumes by 1% on average. Its competing phases and elements may have used any of our builds. Put on one zero, their energies agreed within 0.13 meV per atom in nine of ten, but about one magnetic run in fifty ended in another state."}, "notes": ["A learned potential took the relaxation's first steps, and DFT finished it. No distortion of lower symmetry was looked for, except any that an order of spins or orbitals brings, so the crystal may be unstable against one.", "The hull is built from a list of measured and predicted phases of these elements, in the same method. Most of those were relaxed by a learned potential and then loosely by DFT, which in a few left the potential's cell as it was.", "The energies of the metals with a U, and of O₂, F₂ and Cl₂, each have a shift that is fitted to measured formation enthalpies.", "In our tests on fluorides of Cr and Co, the method favoured the metal's higher valence by about 0.2 eV per metal atom, which bears on the energy above the hull.", "A label such as F1 counts that element's sites, in the structure's order.", "The formation energy is relative to hcp Be, Mn's fitted energy and F₂'s fitted energy.", "Our list of phases has no other structure of this formula, so none was compared.", "In our tests on five chlorides and bromides, the gap in r²SCAN with a U was up to 1.5 eV too narrow. We have tested no fluoride, whose gap may be several eV too narrow.", "r²SCAN+U can choose the wrong magnetic order, or give one to a crystal that really has none."], "caution": "Some of these results are doubtful; see the notes after them.", "structure": {"cell": {"a": 9.709, "b": 9.009, "c": 5.148, "beta": 108.54}, "sites": [["Be", "8f", 0.2021, 0.0791, 0.2297], ["Mn", "4e", 0, 0.3782, 0.25], ["F", "8f", 0.1263, 0.4338, 0.6612], ["F", "8f", 0.1474, 0.0072, 0.4554], ["F", "8f", 0.1535, 0.2404, 0.1927]], "relaxed_in": "r²SCAN+U (U = 1.7 eV on Mn)", "before_relaxation": {"source": "a calculated one from the Alexandria database", "space_group": "C2/c", "cell": {"a": 9.852, "b": 9.148, "c": 5.23, "beta": 108.85}, "sites": [["Be", "8f", 0.2013, 0.0784, 0.2294], ["Mn", "4e", 0, 0.3791, 0.25], ["F", "8f", 0.1269, 0.434, 0.6602], ["F", "8f", 0.1483, 0.0041, 0.4526], ["F", "8f", 0.1508, 0.2379, 0.1953]]}}, "values": {"formation_energy_eV_per_atom": -3.314, "energy_above_hull_meV_per_atom": 18, "band_gap_eV": 4.92, "gap_is_direct": false, "least_direct_gap_eV": 5.15, "density_g_per_cm3": 2.91, "volume_Å3_per_atom": 11.86, "magnetic_order": "ferromagnetic", "kind_of_order_is_decided_in_this_method": false, "net_moment_μB_per_formula_unit": 5.0, "dimensions_of_bonding": 3, "is_polar": false, "nearest_neighbours_Å": {"Be–F": 1.52, "Mn–F": 2.03}, "neighbours": {"Be": "4 F at 1.52 to 1.58 Å [BeF₄ tetrahedron]", "Mn": "6 F (2 at 2.03, 2 at 2.14 and 2 at 2.22 Å) [MnF₆ octahedron, angles 78 to 105°]", "F1": "1 Be at 1.58 Å and 2 Mn at 2.14 and 2.22 Å", "F2": "2 Be at 1.55 and 1.56 Å (142° apart)", "F3": "1 Be at 1.52 Å and 1 Mn at 2.03 Å"}, "shortest_distances_of_other_pairs_Å": {"Be–Be": 2.94, "Be–Mn": 3.28, "Mn–Mn": 3.38}, "lowest_mixture_of_other_formulas": [{"formula": "BeMnF4", "space_group": "I4_1/amd", "share_of_atoms": 0.667, "formation_energy_eV_per_atom": -3.239, "structure_is_from": "our own calculations"}, {"formula": "BeF2", "space_group": "P3_121", "share_of_atoms": 0.333, "formation_energy_eV_per_atom": -3.517, "structure_is_from": "the Materials Project"}], "energy_above_that_mixture_meV_per_atom": 18}, "notes_on_the_results": {"notes": ["Another state ties with parallel spins, which are shown by convention.", "Through its 4 F, Be shares corners with 2 Be (Be–F–Be 142°) and 3 Mn. Through its 6 F, Mn shares edges with 2 Mn, and corners with 6 Be.", "The magnetic order is undecided, since the lowest states are too close to rank with confidence.", "The gap depends on the order: in r²SCAN+U and on the same k-points, another state, with opposed spins and no net moment, has a gap that is 0.35 eV wider.", "Occupations of the d shells' natural orbitals, out of 1 for each spin, with U = 1.7 eV on Mn: Mn, majority 1.00 × 4, 0.99 and minority 0.07, 0.06, 0.02 × 3.", "The band gap is indirect, from the zone-boundary point k = (1, 0, −0.5) to Γ. Both edges of the gap belong to the majority spin. The least direct gap within one spin lies at Γ. Here k is in the reciprocal axes of the conventional cell."]}, "run_times": {"relaxation_and_ground_state": ["The learned potential PET-OMat, first guess at the structure, which DFT may not use (18 atoms): 13 s on 4 vCPUs (AMD EPYC).", "r²SCAN+U single point, 7 runs (18 atoms, spin-polarised): from 15 s to 22 s (both of those: 45 k-points, light settings) on 4 vCPUs (Intel Xeon), summing to 2.1 min.", "r²SCAN+U single point, 11 runs (spin-polarised): from 5 s (36 atoms, 24 k-points, light settings) to 39 s (36 atoms, 96 k-points) on 16 vCPUs, summing to 3.0 min.", "r²SCAN+U relaxation (18 atoms, 45 k-points, spin-polarised, 7 steps): 15 s on 16 vCPUs (Intel Xeon).", "r²SCAN+U single point with band energies, 2 runs (18 atoms, 192 k-points, spin-polarised): 18 s (bands at 105 k-points) and 25 s (bands at 36 k-points) on 16 vCPUs (Intel Xeon).", "Together these used 72 vCPU-minutes."]}}